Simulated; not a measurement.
{"formula": "Rb3(O2)F5", "space_group": "Cc", "property": "magnetic ground state among collinear orders", "method": {"name": "r²SCAN", "program": "dft", "known_error": "On insulators without a U in our tests, it told rightly whether a magnet has a net moment or is an antiferromagnet in 124 of 135, missed measured ordered moments by 0.4 μB on average, and gave an order to 9 of 22 that really have none. Its competing phases and elements may have used any of our builds. Put on one zero, their energies agreed within 0.13 meV per atom in nine of ten, but about one magnetic run in fifty ended in another state."}, "notes": ["The moments are spins alone, and a site's is that within a sphere whose radius is about 0.4 of its atom's shortest bond.", "A label such as O1 counts that element's sites, in the structure's order.", "Where the moments lie on non-metals, the gap in r²SCAN can be far narrower than a hybrid functional's."], "caution": "Some of these results are doubtful; see the notes after them.", "values": {"magnetic_order": "antiferromagnetic", "kind_of_order_is_decided_in_this_method": false, "net_moment_μB_per_formula_unit": 0.0, "site_moments_μB": {"O1": [0.57, -0.57], "O2": [0.57, -0.57], "F1": [0.47, -0.47], "F4": [0.47, -0.47], "F2": [0.48, -0.48], "F3": [0.48, -0.48]}, "list_of_orders_from_another_structure_or_filling": [{"order": "the ground state's order (spins opposed in all of the F–O pairs at 2.69 Å and none at 3.45 Å)", "energy_meV_per_magnetic_atom": -4.5}, {"order": "spins opposed in all of the F–O pairs at 2.69 Å and half at 3.45 Å", "energy_meV_per_magnetic_atom": -4.5}, {"order": "spins opposed in all of the F–O pairs at 2.69 Å and all at 3.45 Å", "energy_meV_per_magnetic_atom": -4.4}, {"order": "spins opposed in half of the F–O pairs at 2.69 Å and half at 3.45 Å", "energy_meV_per_magnetic_atom": -2.2}, {"order": "parallel spins", "energy_meV_per_magnetic_atom": 0}]}, "structure": {"cell": {"a": 11.736, "b": 10.892, "c": 7.394, "beta": 107.79}, "sites": [["Rb", "4a", 0, 0.0396, 0], ["Rb", "4a", 0.144, 0.4056, 0.7978], ["Rb", "4a", 0.3533, 0.0997, 0.6939], ["O", "4a", 0.2839, 0.2339, 0.2021], ["O", "4a", 0.3578, 0.195, 0.1341], ["F", "4a", 0.122, 0.1469, 0.7612], ["F", "4a", 0.1858, 0.0175, 0.3451], ["F", "4a", 0.3143, 0.4789, 0.1537], ["F", "4a", 0.3754, 0.3556, 0.7363], ["F", "4a", 0.4977, 0.0211, 0.4944]], "relaxed_in": "r²SCAN", "starting_structure": "a calculated one from the Alexandria database"}, "ground_state": {"method": "r²SCAN", "program": "dft", "energy_above_hull_meV_per_atom": 47}, "notes_on_the_results": {"notes": ["By their coarse meshes of k-points, the list's energies can be several meV off.", "The runs in the list of orders had another structure, spin state or filling of the orbitals than the ground state, so their energies don't measure the coupling of its spins.", "The crystal's relaxation began in space group C2/c with 20 atoms in the primitive cell, and didn't keep that symmetry.", "The magnetic order is undecided, since the lowest states are too close to rank with confidence. One of them has a net moment of 2.0 μB per formula unit, and the values are for another. Spins are parallel out to 1.97 Å, and opposed in all of the F3–O1 pairs at 2.73 Å and in all of the F2–O1 pairs at 2.96 Å.", "This is the lowest state found from 64 collinear starts. The list's distances and energies, per magnetic atom, are from rougher runs with fewer k-points, on one structure from earlier in the search, far from the final one. With the two compared states relaxed and with the full k-points, this state lies 1.3 meV per magnetic atom below parallel spins. The gap depends on the order: in r²SCAN and on the same k-points, another state, with a net moment of 2.0 μB per formula unit, has a gap that is 0.06 eV wider. The list leaves out further states, from +0.2 up. The atoms that count as magnetic here are all of the O and 4/5 of the F.", "Parallel spins gain 78 meV per magnetic atom by a distortion that changes the crystal's symmetry, to which an opposed order led, and the comparison allows for that."]}}